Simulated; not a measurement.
{"formula": "Li7Ba2", "space_group": "R-3m", "property": "optical response and colour of a metal", "method": {"name": "r²SCAN", "program": "dft", "known_error": "In our tests on 21 metals, its reflectance near 633 nm missed the measured one by 4 percentage points in the median, but by 19 to 28 in copper, TiN and AuAl₂, and in an earlier test by 38 in VN."}, "notes": ["The spectrum is that of independent particles, without local fields or spin–orbit coupling. The free electrons' damping isn't calculated, but taken as 0.1 eV. The transitions between bands are smeared by 0.1 eV, and their lifetimes, which would smooth peaks and dips, are left out.", "A reflectance is a flat surface's at normal incidence, and the colour is that of its mirror reflection in daylight. They and ε are means over polarisations. The film is free-standing and has that mean ε, and the sunlight is AM1.5G. The sphere is far smaller than the wavelength, and a value for a range is a mean over photon energy.", "The lowest plasmon is taken as the first energy at which ε₁ rises through zero with an ε₂ under 2, or under 5 if that zero is sharp. The strongest peak of energy loss can lie far higher."], "values": {"unscreened_plasma_energy_of_free_electrons_eV": 2.35, "least_unscreened_plasma_energy_over_polarisations_eV": 2.22, "polarisation_of_plasmon_and_onset": "along c", "lowest_plasmon_eV": 6.55, "interband_onset_eV": null, "reflectance_percent": {"450 nm": 73, "550 nm": 77, "633 nm": 80, "650 nm": 81}, "permittivity_at_633_nm": {"ε1": -9.2, "ε2": 3.7}, "interband_ε2": {"0.5 eV": 100, "0.75 eV": 43, "1 eV": 22, "1.25 eV": 12, "1.5 eV": 8.0, "2 eV": 3.5, "3 eV": 1.6, "5 eV": 0.81}, "plasmonic_quality_−ε1/ε2_at_633_nm": 2.5, "colour_CIELAB": {"L*": 90, "a*": 1, "b*": 4, "C*": 4}, "sunlight_absorbed_by_an_opaque_piece_percent": 21, "daylight_through_a_10_nm_film_percent": 64, "width_of_hyperbolic_range_eV": 0.0, "absorption_of_a_small_sphere_in_water_um2_per_um3": {"400 to 700 nm": 85, "700 to 1350 nm": 4.8}, "mean_interband_ε2_from_800_to_2500_nm": 31}, "structure": {"cell": {"a": 6.606, "c": 45.224}, "sites": [["Li", "3a", 0, 0, 0], ["Li", "6c", 0, 0, 0.1137], ["Li", "6c", 0, 0, 0.2211], ["Li", "9d", 0.5, 0, 0.5], ["Li", "18h", 0.164, 0.836, 0.9404], ["Ba", "6c", 0, 0, 0.3499], ["Ba", "6c", 0, 0, 0.448]], "relaxed_in": "r²SCAN", "starting_structure": "a calculated one from the Alexandria database"}, "ground_state": {"method": "r²SCAN", "program": "dft", "energy_above_hull_meV_per_atom": 11, "magnetic_order": "none"}, "notes_on_the_results": {"notes": ["The free electrons' plasma energy is 2.35 eV (2.2 across c and 2.6 along c). The plasmon is given for light polarised along c, where the crystal conducts best. With the transitions between bands, the lowest plasmon lies at 6.55 eV, where that polarisation's ε₁ rises through zero and ε₂, with the free electrons' part, is 0.55. By axis, the lowest plasmons are: 6.21 eV across c and 6.55 eV along c.", "For light polarised along c, the ε₂ of the transitions between bands is already over 1 at 0.3 eV, the lowest energy that is looked at, so no onset is given. But it falls under 1 higher up. Counting only energies below 5 eV, it stays there longest from 3.86 eV, and that stretch ends at 14.79 eV. A clear window, in which it stays under 1 just above the plasmon, is looked for only where the plasmon lies under 5 eV.", "At 633 nm, depending on the polarisation, it reflects 79% across c and 84% along c, a contrast of 5 points.", "Between 0.5 and 5 eV, a small sphere of it in water absorbs with its most prominent peak at 2.94 eV, where its cross-section for each volume is 181 μm² per μm³ and ε is −2.9 + 1.5i for the polarisation that absorbs most. The sphere's plasmon needs ε₁ near −3.5 and a small ε₂.", "From 6.21 eV to 6.54 eV, ε₁ is negative for one polarisation and positive for another. But to count as hyperbolic it has to be larger in size than ε₂ in both, and no such range is 0.05 eV wide. Within that stretch it comes nearest at 6.49 eV, where ε is 0.02 + 0.55i across c and −0.03 + 0.57i along c."]}, "run_times": {"this_property": ["r²SCAN single point with independent-particle optics (18 atoms, 121 k-points, 214 bands, k·p interpolation between the k-points): 43 s on 16 vCPUs (Intel Xeon)."]}}